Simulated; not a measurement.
{"formula": "SrMn(SO4)2", "space_group": "R-3", "property": "magnetic ground state among collinear orders", "method": {"name": "r²SCAN+U (U = 1.7 eV on Mn)", "program": "dft", "known_error": "On oxides and halides with a U in our tests, it told rightly whether a magnet has a net moment or is an antiferromagnet in 158 of 184, missed measured ordered moments by 0.3 μB on average, and gave an order to 10 of 11 that really have none. Its competing phases and elements may have used one too. Put on one zero, their energies agreed within 0.13 meV per atom in nine of ten, but about one magnetic run in fifty ended in another state."}, "notes": ["The moments are spins alone, and a site's is that within a sphere whose radius is about 0.4 of its atom's shortest bond.", "In our tests on oxides of divalent Mn or Ni, the gap in r²SCAN with a U was mostly too narrow, by up to 1.8 eV."], "caution": "Some of these results are doubtful; see the notes after them.", "structure": {"cell": {"a": 4.851, "c": 21.482}, "sites": [["Sr", "3a", 0, 0, 0], ["Mn", "3b", 0, 0, 0.5], ["S", "6c", 0, 0, 0.2498], ["O", "6c", 0, 0, 0.3188], ["O", "18f", 0.0045, 0.2923, 0.7716]], "relaxed_in": "r²SCAN+U (U = 1.7 eV on Mn)", "starting_structure": "a calculated one from the Alexandria database"}, "values": {"magnetic_order": "ferromagnetic", "kind_of_order_is_decided_in_this_method": false, "net_moment_μB_per_formula_unit": 5.0, "magnetisation_T": 0.4, "site_moments_μB": {"Mn": 4.33}}, "ground_state": {"method": "r²SCAN+U", "program": "dft", "energy_above_hull_meV_per_atom": 23}, "notes_on_the_results": {"notes": ["The lowest orders that were compared lie within 1 meV per magnetic atom of each other, so in this method the crystal would order only below about 10 K, if at all, unless other pairs of spins couple more strongly.", "The magnetic order is undecided, since the lowest states are too close to rank with confidence. One of them has opposed spins and no net moment, and the values are for another.", "This is the lowest state found from four collinear starts. With the full k-points, and relaxed only where that promised a gain, the best other state, in which the share of Mn–Mn pairs that are opposed is none at 4.85 Å and all at 7.69 Å, lies within 0.1 meV per Mn of it. The gap depends on the order: in r²SCAN+U and on the same k-points, another state, with opposed spins and no net moment, has a gap that is 0.19 eV wider."]}}